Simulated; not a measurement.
{"formula": "Sc2O", "space_group": "I4_1/amd", "property": "vacancy", "of": {"defect": "Sc vacancy", "charge": 0}, "method": {"name": "r²SCAN supercell, relaxed in a fixed cell", "program": "dft", "known_error": "In 25 pure metals the vacancy's energy was 0.3 eV from the measured one on average and up to 1.1 eV off; no alloy or metallic compound was checked, and of magnetic compounds only two oxides, whose O vacancies were 0.3 and 0.9 eV too high."}, "notes": ["It is in a supercell of 54 atoms that repeats every 9.8 Å.", "In the compound the chemical potential of Sc is at most its element's, and wherever it is lower, the vacancy costs less by as much."], "values": {"formation_energy_with_its_atom_put_in_its_element_eV": 1.82, "the_same_with_no_atom_moved_eV": 2.33, "element_as": "hcp Sc (space group P6_3/mmc, ferromagnetic in r²SCAN, unlike the real metal; the moments lower that metal by about 40 meV per Sc atom)", "change_of_net_moment_muB": 0.0}, "structure": {"origin_choice": 2, "cell": {"a": 4.369, "c": 9.75}, "sites": [["Sc", "8e", 0, 0.25, 0.1073], ["O", "4a", 0, 0.75, 0.125]], "relaxed_in": "r²SCAN", "starting_structure": "a calculated one, made by putting other elements into a structure from the Materials Project or the Crystallography Open Database and relaxing it with the learned potential PET-OMat"}, "ground_state": {"method": "r²SCAN", "program": "dft", "energy_above_hull_meV_per_atom": 0, "magnetic_order": "none"}, "notes_on_the_results": {"notes": ["Relaxing moves the nearest atoms: 3 O by 0.14 Å outwards on average.", "A learned potential (PET-OMat) gave DFT its first guess, and found no other low minimum by pushing the atoms around this vacancy."]}, "run_times": {"this_property": ["The learned potential PET-OMat, relaxations of a supercell with a vacancy (53 atoms, 1 defect position): 30 s on 16 vCPUs (AMD EPYC).", "r²SCAN relaxation in a fixed cell, 2 runs (3×3×3 k-mesh, 4 steps): 44 s (54 atoms) and 61 s (53 atoms) on 16 vCPUs (Intel Xeon).", "r²SCAN single point, 4 runs (53 atoms): from 35 s (3×3×3 k-mesh) to 2.6 min (192 k-points) on 16 vCPUs (Intel Xeon), summing to 7.0 min.", "r²SCAN single point, 2 runs (6 atoms): 7 s (243 k-points) and 17 s (1,728 k-points) on 4 vCPUs (Intel Xeon).", "Together these used 2.5 vCPU-hours.", "Its runs, timed or not, include those on the perfect crystal, but not any shared ones behind its element's energy."]}}